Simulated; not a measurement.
{"formula": "Mg3VO4", "space_group": "Pm-3m", "property": "relaxed structure and formation energy", "method": {"name": "r²SCAN+U (U = 1 eV on V)", "program": "dft", "known_error": "On oxides and halides with a U in our tests, it missed measured formation enthalpies by 0.03 eV per atom and volumes by 1% on average. Its competing phases and elements may have used any of our builds. Put on one zero, their energies agreed within 0.13 meV per atom in nine of ten, but about one magnetic run in fifty ended in another state."}, "notes": ["A learned potential took the relaxation's first steps, and DFT finished it. No distortion of lower symmetry was looked for, except any that an order of spins or orbitals brings, so the crystal may be unstable against one.", "The hull is built from a list of measured and predicted phases of these elements, in the same method. Most of those were relaxed by a learned potential and then loosely by DFT, which in a few left the potential's cell as it was.", "The energies of the metals with a U, and of O₂, F₂ and Cl₂, each have a shift that is fitted to measured formation enthalpies.", "A label such as O1 counts that element's sites, in the structure's order.", "The formation energy is relative to hcp Mg, V's fitted energy and O₂'s fitted energy.", "The relaxed crystal is itself among the listed phases, one from the Materials Project.", "Its gap is called direct or indirect in the zone of the magnetic cell, which is twice as large as the crystal's primitive cell and folds its bands.", "In our tests on oxides, the gap in r²SCAN with a U missed measured ones by 0.5 eV on average, and was about as often too wide as too narrow.", "r²SCAN+U can choose the wrong magnetic order, or give one to a crystal that really has none."], "caution": "Some of these results are doubtful; see the notes after them.", "values": {"formation_energy_eV_per_atom": -2.801, "energy_above_hull_meV_per_atom": 18, "band_gap_eV": 2.16, "gap_is_direct": false, "least_direct_gap_eV": 2.67, "density_g_per_cm3": 4.08, "volume_Å3_per_atom": 9.55, "magnetic_order": "antiferromagnetic", "kind_of_order_is_decided_in_this_method": true, "net_moment_μB_per_formula_unit": 0.0, "dimensions_of_bonding": 3, "is_polar": false, "nearest_neighbours_Å": {"Mg–O": 2.12, "V–O": 2.12}, "neighbours": {"Mg": "6 O at 2.12 Å [MgO₆ octahedron]", "V": "6 O at 2.12 Å [VO₆ octahedron]", "O1": "6 Mg at 2.12 Å", "O2": "4 Mg at 2.12 Å and 2 V at 2.12 Å"}, "shortest_distances_of_other_pairs_Å": {"Mg–Mg": 3.0, "Mg–V": 3.0}, "lowest_mixture_of_other_formulas": [{"formula": "MgO", "space_group": "Fm-3m", "share_of_atoms": 0.667, "formation_energy_eV_per_atom": -3.047, "structure_is_from": "the Materials Project"}, {"formula": "MgV2O4", "space_group": "I4_1/a", "share_of_atoms": 0.292, "formation_energy_eV_per_atom": -2.7, "structure_is_from": "the Materials Project"}, {"formula": "V", "share_of_atoms": 0.042}], "energy_above_that_mixture_meV_per_atom": 18}, "structure": {"cell": {"a": 4.243}, "sites": [["Mg", "3c", 0, 0.5, 0.5], ["V", "1a", 0, 0, 0], ["O", "1b", 0.5, 0.5, 0.5], ["O", "3d", 0.5, 0, 0]], "relaxed_in": "r²SCAN+U (U = 1 eV on V)", "before_relaxation": {"source": "a calculated one from the Alexandria database", "space_group": "Pm-3m", "cell": {"a": 4.309}, "sites": [["Mg", "3c", 0, 0.5, 0.5], ["V", "1a", 0, 0, 0], ["O", "1b", 0.5, 0.5, 0.5], ["O", "3d", 0.5, 0, 0]]}}, "notes_on_the_results": {"notes": ["Through its 6 O, Mg shares edges with 8 Mg and 4 V, and corners with 6 Mg (Mg–O–Mg 180°). Through its 6 O, V shares edges with 12 Mg, and corners with 6 V (V–O–V 180°).", "Another structure of this formula, one from OQMD in space group P2/c, lies 14 meV per atom below the crystal. That structure has a formation energy of −2.815 eV per atom and 9.5 Å³ per atom, and is listed with 16 atoms in its primitive cell. On its own mesh of k-points, that structure's gap is 2.6 eV in r²SCAN+U (a full calculation may find another magnetic order, and a gap that differs by about 1 eV).", "The lowest calculated mixture of competing phases rests on the fitted energy of V, with which that metal's compounds are usually off by 0.1 eV for each of its atoms, and seldom by over 0.3. Alloys and other metal-rich compounds of V are left out in r²SCAN+U, and one of them might lower the mixture.", "Occupations of the d shells' natural orbitals, out of 1 for each spin, with U = 1 eV on V: V, majority 0.99 × 3, 0.16 × 2 and minority 0.13 × 2, 0.06 × 3."]}, "run_times": {"relaxation_and_ground_state": ["The learned potential PET-OMat, first guess at the structure, which DFT may not use (8 atoms): 7 s on 4 vCPUs (Intel Xeon).", "r²SCAN+U single point, 9 runs: from 5 s (8 atoms, 108 k-points, light settings) to 12 s (16 atoms, 6×6×6 k-mesh, spin-polarised) on 4 vCPUs (AMD EPYC), summing to 68 s.", "r²SCAN+U relaxation, 2 runs (spin-polarised): 10 s (8 atoms, 108 k-points, 4 steps) and 13 s (16 atoms, 4×4×4 k-mesh, 5 steps) on 4 vCPUs (AMD EPYC).", "r²SCAN+U single point with band energies (16 atoms, 6×6×6 k-mesh, bands at 33 k-points, spin-polarised): 8 s on 16 vCPUs (AMD EPYC).", "r²SCAN+U single point with band energies, 2 runs (16 atoms, 6×6×6 k-mesh, spin-polarised): 13 s (bands at 16 k-points) and 14 s (bands at 15 k-points) on 4 vCPUs (AMD EPYC).", "Together these used 10 vCPU-minutes."]}}